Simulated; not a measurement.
{"formula": "MnSc2CrO6", "space_group": "P2_1/c", "property": "magnetic ground state among collinear orders", "method": {"name": "r²SCAN+U (U = 1.7 eV on Mn and 1 eV on Cr)", "program": "dft", "known_error": "On oxides and halides with a U in our tests, it told rightly whether a magnet has a net moment or is an antiferromagnet in 158 of 184, missed measured ordered moments by 0.3 μB on average, and gave an order to 10 of 11 that really have none. Its competing phases and elements may have used one too. Put on one zero, their energies agreed within 0.13 meV per atom in nine of ten, but about one magnetic run in fifty ended in another state."}, "notes": ["The moments are spins alone, and a site's is that within a sphere whose radius is about 0.4 of its atom's shortest bond.", "A label such as O3 counts that element's sites, in the structure's order.", "In our tests on oxides, the gap in r²SCAN with a U missed measured ones by 0.5 eV on average, and was about as often too wide as too narrow."], "caution": "Some of these results are doubtful; see the notes after them.", "structure": {"cell": {"a": 4.953, "b": 5.276, "c": 9.461, "beta": 123.51}, "sites": [["Cr", "2a", 0, 0, 0], ["Mn", "2d", 0.5, 0, 0.5], ["Sc", "4e", 0.226, 0.068, 0.7566], ["O", "4e", 0.1123, 0.1982, 0.4147], ["O", "4e", 0.24, 0.7015, 0.4295], ["O", "4e", 0.382, 0.0728, 0.2322]], "relaxed_in": "r²SCAN+U (U = 1.7 eV on Mn and 1 eV on Cr)", "starting_structure": "a guess, made by putting other elements into a known structure and scaling its cell"}, "values": {"magnetic_order": "antiferromagnetic", "kind_of_order_is_decided_in_this_method": true, "net_moment_μB_per_formula_unit": 0.0, "site_moments_μB": {"Cr": [2.38, -2.38], "Mn": [3.32, -3.32], "O3": [0.04, -0.04]}, "list_of_orders": [{"order": "the ground state's order (spins opposed in none of the Cr–Mn pairs at 3.62 Å, all at 3.95 Å, none of the Cr–Cr pairs at 5.27 Å and all at 5.30 Å)", "energy_meV_per_magnetic_atom": -5.1}, {"order": "spins opposed in none of the Cr–Mn pairs at 3.62 Å, half at 3.95 Å, none of the Cr–Cr pairs at 5.27 Å and half at 5.30 Å", "energy_meV_per_magnetic_atom": -2.7}, {"order": "spins opposed in half of the Cr–Mn pairs at 3.62 Å, all at 3.95 Å, all of the Cr–Cr pairs at 5.27 Å and half at 5.30 Å", "energy_meV_per_magnetic_atom": -1.0}, {"order": "parallel spins", "energy_meV_per_magnetic_atom": 0}, {"order": "Cr opposed to Mn (spins opposed in all of the Cr–Mn pairs at 3.62 Å, all at 3.95 Å, none of the Cr–Cr pairs at 5.27 Å and none at 5.30 Å)", "energy_meV_per_magnetic_atom": 4.4}]}, "ground_state": {"method": "r²SCAN+U", "program": "dft", "energy_above_hull_meV_per_atom": 39}, "notes_on_the_results": {"notes": ["By their coarse meshes of k-points, the list's energies can be several meV off.", "Spins are parallel out to 3.62 Å, and opposed in all of the Cr–Mn pairs at 3.95 Å and in none of the Cr–Cr pairs at 4.95 Å. The spins form alternating (001) layers, 3.9 Å apart.", "This is the lowest state found from 20 collinear starts. The list's distances and energies, per Cr or Mn atom, are from rougher runs with fewer k-points, on the structure relaxed from parallel spins. With the two compared states relaxed and with the full k-points, this state lies 5.5 meV per Cr or Mn atom below parallel spins. The list leaves out further states, from −0.5 up.", "The electrons with a U may settle in several states, and this is the lowest that a search found in this cell."]}}